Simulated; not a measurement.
{"formula": "Nd4InSbS9", "space_group": "P4_32_12", "property": "relaxed structure and ground state", "method": {"name": "RPBE", "program": "our DFT code", "in_general": "The crystal is relaxed with density functional theory in our DFT code, a plane-wave PAW code, using RPBE, a GGA functional, with spin. DFT starts from a learned potential's guess (PET-MAD or PET-OMat) where that lies near the starting structure, and from the starting structure too where the guess goes far. A few collinear magnetic orders are tried wherever a moment survives, and the relaxation keeps the starting symmetry unless such an order lowers it. All this is at 0 K, for perfectly ordered crystals, without zero-point energy, spin–orbit coupling, a Hubbard U or long-range dispersion forces.", "caveats": ["Holding 4f in the core can leave false steps in formation energy against La and Lu, which keep it in the valence. We haven't measured them in RPBE. A frozen 4f shell overstates the lanthanides' contraction. In our r²SCAN tests against measured cells, insulators' volumes were typically 2% too large with Pr or Nd and 1 to 2% too small with Dy to Tm, against 0.5% too large with Y, La or Lu.", "Our PAW files hold the 4f electrons of Nd in the core, as those of a trivalent ion, so its 4f moments and levels are left out unless a method treats that shell by name."]}, "notes": ["Nd is calculated as trivalent, with its 4f electrons held in the core, so their moment and levels are left out. Its PAW file is pslibrary's, regenerated by Quantum ESPRESSO 7.5's atomic code with an added f projector that was set by agreement with VASP.", "Holding 4f in the core can leave false steps in formation energy against La and Lu, which keep it in the valence. We haven't measured them in RPBE. A frozen 4f shell overstates the lanthanides' contraction. In our r²SCAN tests against measured cells, insulators' volumes were typically 2% too large with Pr or Nd and 1 to 2% too small with Dy to Tm, against 0.5% too large with Y, La or Lu."], "values": {"volume_Å3_per_atom": 25.63, "density_g_per_cm3": 4.76, "formation_energy_eV_per_atom": -1.458, "band_gap_eV": 2.31, "least_direct_gap_eV": 2.31, "magnetic_order_without_4f_moments": "none"}, "structure": {"cell": {"a": 10.412, "c": 28.375}, "sites": [["Nd", "8b", -0.0039, 0.2361, 0.3013], ["Nd", "8b", 0.0082, 0.3433, 0.4486], ["Nd", "8b", 0.0555, 0.7238, 0.5952], ["Nd", "8b", 0.0577, 0.2724, 0.5912], ["In", "8b", 0.0097, 0.7928, 0.4544], ["Sb", "8b", 0.0128, 0.1327, 0.8067], ["S", "4a", 0.1973, 0.1973, 0], ["S", "4a", 0.8228, 0.8228, 0], ["S", "8b", -0.0091, 0.4983, 0.7836], ["S", "8b", 0.0069, 0.5981, 0.4025], ["S", "8b", 0.0025, 0.9809, 0.398], ["S", "8b", 0.0175, 0.1664, 0.7113], ["S", "8b", 0.0242, 0.8105, 0.7002], ["S", "8b", 0.1749, 0.7024, 0.8745], ["S", "8b", 0.1841, 0.297, 0.3728], ["S", "8b", 0.2007, 0.8061, 0.9899]], "relaxed_in": "RPBE", "starting_structure": "a measured one from the Crystallography Open Database", "before_relaxation": {"space_group": "P4_32_12", "cell": {"a": 10.072, "c": 27.829}, "sites": [["Nd", "8b", 0.0016, 0.233, 0.3007], ["Nd", "8b", 0.0103, 0.3494, 0.4472], ["Nd", "8b", 0.0562, 0.7277, 0.5924], ["Nd", "8b", 0.0597, 0.2756, 0.5883], ["In", "8b", 0.013, 0.7957, 0.4531], ["Sb", "8b", 0.0092, 0.1414, 0.8054], ["S", "4a", 0.193, 0.193, 0], ["S", "4a", 0.8165, 0.8165, 0], ["S", "8b", 0.001, 0.4967, 0.7814], ["S", "8b", 0.0036, 0.6021, 0.401], ["S", "8b", 0.0047, 0.9904, 0.3989], ["S", "8b", 0.0099, 0.1771, 0.7112], ["S", "8b", 0.02, 0.812, 0.7003], ["S", "8b", 0.1766, 0.7015, 0.8736], ["S", "8b", 0.1899, 0.2981, 0.372], ["S", "8b", 0.1975, 0.7934, 0.9943]]}}, "measured": ["The calculation began from the structure of COD 4117408 (Zhao et al., Journal of the American Chemical Society, 2012, doi:10.1021/ja2109008)."], "notes_on_the_results": {"notes": ["Relaxed Nd₄InSbS₉: space group P4_32_12, 120 atoms in the primitive cell, 25.63 Å³ per atom, 4.76 g/cm³", "Neighbours: Nd1 has 9 S (6 at 2.81 to 2.93 and 3 at 3.50 to 3.82 Å). Nd2 has 8 S (6 at 2.86 to 2.96 and 2 at 3.82 to 3.86 Å) [1 more S at 4.04 Å]. Nd3 has 8 S (7 at 2.86 to 3.13 and 1 at 3.86 Å). Nd4 has 7 S (6 at 2.84 to 3.04 and 1 at 3.61 Å) [1 more S at 4.02 Å]. In has 4 S at 2.49 to 2.53 Å [InS₄ tetrahedron, angles 105 to 114°]. Sb has 4 S at 2.47 to 2.85 Å [SbS₄, all to one side, with angles of 81 to 163°]. S1 has 2 In at 2.52 Å (110° apart) and 4 Nd (2 at 3.50 and 2 at 3.86 Å). S2 has 4 Nd (2 at 2.87 and 2 at 3.04 Å). S3 and S9 have 4 Nd at 2.81 to 3.04 Å. S4 has 1 In at 2.51 Å and 3 Nd (1 at 2.91, 1 at 2.93 and 1 at 2.96 Å). S5 has 1 In at 2.53 Å, 1 Sb at 2.85 Å and 2 Nd at 2.94 and 3.01 Å. S6 has 2 Sb at 2.49 and 2.73 Å and 3 Nd (1 at 2.91, 1 at 3.61 and 1 at 3.86 Å). S7 has 1 Sb at 2.47 Å and 3 Nd (1 at 2.92, 1 at 2.93 and 1 at 3.13 Å). S8 has 4 Nd (1 at 2.81, 2 at 2.86 and 1 at 2.88 Å). S10 has 1 In at 2.49 Å and 3 Nd (2 at 2.92 and 1 at 3.73 Å). The shortest Nd–Sb distance is 3.84 Å and Sb–Sb 3.86 Å.", "Formation energy: −1.458 eV per atom, from double hcp Nd (space group P6_3/mmc), tetragonal In (space group I4/mmm), rhombohedral Sb (space group R-3m) and orthorhombic S₈ (space group Fddd).", "Magnetism: no moments survive from a start with parallel spins. Nd's 4f moment is left out, since its 4f electrons are held in the core.", "Band gap (RPBE): 2.31 eV, direct, at Γ. The valence bands are as high at Z, to within 0.01 eV."]}, "run_times": {"this_calculation": ["The learned potential PET-OMat, first guess at the structure, which DFT may not use (120 atoms): 18 s on 4 vCPUs (Intel Xeon).", "Our DFT code, RPBE single point, 2 runs (120 atoms): 4.9 min (16 k-points) and 6.2 min (9 k-points, spin-polarised) on 16 vCPUs.", "Our DFT code, RPBE relaxation (120 atoms, 9 k-points, 9 steps): 18 min on 16 vCPUs (AMD EPYC).", "Our DFT code, RPBE single point with band energies, 3 runs (120 atoms, 9 k-points): from 8.1 min (bands at 9 k-points) to 21 min (bands at 6 k-points) on 16 vCPUs, summing to 40 min.", "Together these used 18 vCPU-hours."]}}